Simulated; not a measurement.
{"formula": "CoPt", "space_group": "P4/mmm", "property": "surface energy and work function", "of": {"face": "(1 0 1)", "termination": "CoPt, with CoPt at 2.17 Å beneath it as cut"}, "method": {"name": "r²SCAN on a slab", "program": "dft", "known_error": "In our r²SCAN tests on four faces of Fe and Ni, work functions were 0.25 to 1.0 eV too low, and Fe's mean surface energy matched measurement; other magnets' are untested."}, "notes": ["The slab was started in the crystal's magnetic order, and no other was tried at the face.", "The surface stress is rough: in our test on one face of a metal, it went from 0.8 to 1.9 N/m with the mesh and the thickness.", "The moments are sizes, for each element's outermost atoms, however deep those lie. Each is within a sphere whose radius is about 0.4 of its atom's shortest bond, so a change in that bond at the face changes the value by that alone.", "The cut breaks 32.6 Co–Pt (2.66 Å), 8.1 Co–Co (2.68 Å) and 8.1 Pt–Pt (2.68 Å) bonds per nm², for the two new faces together.", "The slab is bare and stoichiometric. A learned potential (PET-OMat) chose its cut and starting positions, from which r²SCAN relaxed it. A reconstruction may have been missed, and no other thickness was tried.", "The values leave out spin–orbit coupling.", "The remaining notes are on the crystal's structure and ground state.", "r²SCAN puts the magnetic metals Cr, Fe and Co too low in energy beside many of their compounds, so one that has been made can seem unstable, most of all where that element is among its competing phases.", "r²SCAN can give a metal moments that are too large, or that the real one lacks, and can choose the wrong order."], "values": {"surface_energy_J_per_m2": 1.83, "work_function_eV": 5.06, "tensile_surface_stress_averaged_over_directions_N_per_m": 2.5, "outer_atoms_move_out_from_slab_middle_A": {"Co": -0.09, "Pt": 0.0}, "moment_within_spheres_of_topmost_atoms_μB": {"Co": 2.21, "Pt": 0.35}, "their_moment_within_spheres_in_the_crystal_μB": {"Co": 2.2, "Pt": 0.39}}, "structure": {"cell": {"a": 2.675, "c": 3.732}, "sites": [["Co", "1a", 0, 0, 0], ["Pt", "1d", 0.5, 0.5, 0.5]], "relaxed_in": "r²SCAN", "starting_structure": "a measured one from the Crystallography Open Database", "slab": {"atoms": 14, "thickness_A": 15.2, "surface_cell": {"a": 2.68, "b": 4.59, "gamma": 90.0}}}, "ground_state": {"method": "r²SCAN", "program": "dft", "energy_above_hull_meV_per_atom": 3, "magnetic_order": "ferromagnetic"}, "run_times": {"this_property": ["The learned potential PET-OMat, first guess at the structure, which DFT may not use (2 atoms): 11 s on 4 vCPUs (AMD EPYC).", "The learned potential PET-OMat, screening and relaxations of candidate slabs, 3 runs (at most 96 atoms): from 20 s (1 face) to 77 s (12 faces) on 16 vCPUs (AMD EPYC), summing to 2.0 min.", "r²SCAN relaxation in a fixed cell, 4 runs (spin-polarised, cell with vacuum): from 40 s (8 atoms, 196 k-points, 3 steps) to 6.8 min (24 atoms, 70 k-points, 4 steps) on 16 vCPUs, summing to 18 min.", "r²SCAN single point, 3 runs (spin-polarised, cell with vacuum): from 1.7 min (14 atoms, 252 k-points) to 4.2 min (12 atoms, 315 k-points) on 16 vCPUs, summing to 9.0 min.", "r²SCAN single point, 5 runs (spin-polarised): from 34 s (2 atoms, 7,938 k-points) to 3.0 min (8 atoms, 441 k-points, cell with vacuum) on 4 vCPUs, summing to 9.1 min.", "Together these used 8.4 vCPU-hours.", "These runs were for 4 cuts of its faces together."]}}